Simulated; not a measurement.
{"formula": "Sc4Mg5Zr4", "space_group": "I4/m", "property": "relaxed structure and formation energy", "method": {"name": "r²SCAN", "program": "dft", "known_error": "On alloys and other crystals with few anions or none in our tests, it missed measured formation enthalpies by 0.05 eV per atom and volumes by 1.5% on average. Its competing phases and elements may have used any of our builds. Put on one zero, their energies agreed within 0.13 meV per atom in nine of ten, but about one magnetic run in fifty ended in another state."}, "notes": ["A learned potential took the relaxation's first steps, and DFT finished it. No distortion of lower symmetry was looked for, except any that an order of spins or orbitals brings, so the crystal may be unstable against one.", "The hull is built from a list of measured and predicted phases of these elements, in the same method. Most of those were relaxed by a learned potential and then loosely by DFT, which in a few left the potential's cell as it was.", "In our tests the cohesive energies of 22 transition metals missed by 0.4 eV per atom on average, and a compound carries its elements' errors in proportion.", "The states at the Fermi level are averaged over about 0.1 eV.", "A label such as Mg1 counts that element's sites, in the structure's order.", "The formation energy is relative to hcp Sc (ferromagnetic in r²SCAN, unlike the real metal; the moments lower that metal by about 40 meV per Sc atom), hcp Mg and ω-Zr (lower in r²SCAN than its usual form).", "Our list of phases has no other structure of this formula, so none was compared.", "r²SCAN can give a metal moments that are too large, or that the real one lacks, and can choose the wrong order."], "caution": "Some of these results are doubtful; see the notes after them.", "structure": {"cell": {"a": 13.531, "c": 3.336}, "sites": [["Sc", "8h", 0.1467, 0.248, 0], ["Mg", "2a", 0, 0, 0], ["Mg", "8h", 0.3209, 0.4517, 0], ["Zr", "8h", 0.0503, 0.6249, 0]], "relaxed_in": "r²SCAN", "before_relaxation": {"source": "a calculated one from the Alexandria database", "space_group": "I4/m", "cell": {"a": 13.453, "c": 3.346}, "sites": [["Sc", "8h", 0.1475, 0.2453, 0], ["Mg", "2a", 0, 0, 0], ["Mg", "8h", 0.3195, 0.4528, 0], ["Zr", "8h", 0.0536, 0.625, 0]]}}, "values": {"formation_energy_eV_per_atom": 0.021, "energy_above_hull_meV_per_atom": 67, "cohesive_energy_eV_per_atom": 3.63, "band_gap_eV": 0.0, "states_at_fermi_level_per_eV_per_atom": 0.86, "unenhanced_sommerfeld_coefficient_mJ_per_K2_per_mol_of_atoms": 2.02, "density_g_per_cm3": 3.62, "volume_Å3_per_atom": 23.49, "magnetic_order": "ferromagnetic", "kind_of_order_is_decided_in_this_method": false, "net_moment_μB_per_formula_unit": 3.31, "dimensions_of_bonding": 3, "is_polar": false, "nearest_neighbours_Å": {"Mg–Mg": 3.01, "Zr–Zr": 3.07, "Sc–Zr": 3.17}, "neighbours": {"Sc": "3 Zr (1 at 3.17 and 2 at 3.21 Å), 5 Mg (2 at 3.21, 2 at 3.26 and 1 at 3.63 Å) and 4 Sc (2 at 3.26 and 2 at 3.34 Å)", "Mg1": "10 Mg (8 at 3.01 and 2 at 3.34 Å)", "Mg2": "6 Mg (2 at 3.01, 2 at 3.34 and 2 at 3.55 Å), 2 Zr at 3.13 Å and 5 Sc (2 at 3.21, 2 at 3.26 and 1 at 3.63 Å)", "Zr": "7 Zr (4 at 3.07, 2 at 3.34 and 1 at 3.64 Å), 2 Mg at 3.13 Å and 3 Sc (1 at 3.17 and 2 at 3.21 Å)"}, "lowest_mixture_of_other_formulas": [{"formula": "ScMg2Zr", "space_group": "P4mm", "share_of_atoms": 0.629, "formation_energy_eV_per_atom": -0.057, "structure_is_from": "Alexandria"}, {"formula": "Sc2MgZr", "space_group": "P4/mmm", "share_of_atoms": 0.281, "formation_energy_eV_per_atom": -0.032, "structure_is_from": "OQMD"}, {"formula": "ScZr8", "space_group": "P6/mmm", "share_of_atoms": 0.09, "formation_energy_eV_per_atom": -0.02, "structure_is_by_analogy": true}], "energy_above_that_mixture_meV_per_atom": 67}, "notes_on_the_results": {"notes": ["The magnetic order is undecided, since the lowest states are too close to rank with confidence."]}, "run_times": {"relaxation_and_ground_state": ["The learned potential PET-MAD, first guess at the structure, which DFT may not use (13 atoms): 11 s on 4 vCPUs (Intel Xeon).", "r²SCAN single point, 2 runs (13 atoms): 13 s (135 k-points, light settings) and 16 s (40 k-points, spin-polarised) on 4 vCPUs (AMD EPYC).", "r²SCAN single point, 14 runs (spin-polarised): from 9 s (13 atoms, 135 k-points, light settings) to 1.8 min (26 atoms, 96 k-points, light settings) on 16 vCPUs (AMD EPYC), summing to 9.8 min.", "r²SCAN relaxation (13 atoms, 135 k-points, spin-polarised, 6 steps): 34 s on 16 vCPUs (AMD EPYC).", "r²SCAN single point with band energies (13 atoms, 324 k-points, bands at 114 k-points, spin-polarised): 37 s on 16 vCPUs (AMD EPYC).", "Together these used 3.0 vCPU-hours."]}}